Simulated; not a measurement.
{"formula": "C38H12F10N4", "space_group": "P-1", "property": "electric field gradients and quadrupole couplings", "method": {"name": "r²SCAN+rVV10", "program": "dft", "known_error": "In our tests on 74 crystals, 83 quadrupole couplings of various elements lay typically 10% from the measured ones, and within 25% four times in five, though small ones can be far off."}, "notes": ["The gradients are for atoms at rest. Vzz is the tensor's principal value of largest size. A coupling is the size of eQVzz/h, for the isotope's tabulated quadrupole moment Q (Stone, IAEA, INDC(NDS)-0833, 2021). A site's number counts its element's sites in the structure's order.", "Our tests had no ²H, and no ¹⁴N in a molecule. Where water or a CH₃, NH₃ or NH₄ group turns, a measured coupling is an average, and can be far smaller."], "caution": "Some of these results are doubtful; see the notes after them.", "structure": {"cell": {"a": 6.646, "b": 8.174, "c": 13.058, "alpha": 81.39, "beta": 75.68, "gamma": 84.1}, "sites": [["C", "2i", -0.0026, 0.2204, 0.1872], ["C", "2i", 0.0087, 0.655, 0.3325], ["C", "2i", 0.0119, 0.7642, 0.4921], ["C", "2i", 0.0341, 0.3105, 0.0857], ["C", "2i", 0.0661, 0.0541, 0.2029], ["C", "2i", 0.0911, 0.3147, 0.5649], ["C", "2i", 0.1381, 0.236, 0.9964], ["C", "2i", 0.1748, 0.9781, 0.1149], ["C", "2i", 0.2071, 0.0702, 0.0119], ["C", "2i", 0.2098, 0.7008, 0.285], ["C", "2i", 0.2146, 0.8077, 0.4479], ["C", "2i", 0.2746, 0.8147, 0.0975], ["C", "2i", 0.3029, 0.6814, 0.171], ["C", "2i", 0.3116, 0.7747, 0.3453], ["C", "2i", 0.3495, 0.8286, 0.9822], ["C", "2i", 0.4046, 0.525, 0.1513], ["C", "2i", 0.4246, 0.3949, 0.2342], ["C", "2i", 0.4873, 0.7421, 0.8108], ["C", "2i", 0.4906, 0.4609, 0.0526], ["H", "2i", 0.0212, 0.56, 0.9225], ["H", "2i", 0.0324, -0.011, 0.2829], ["H", "2i", 0.0863, 0.7189, 0.7451], ["H", "2i", 0.167, 0.3029, 0.9164], ["H", "2i", 0.3763, 0.4028, 0.3184], ["H", "2i", 0.4464, 0.8658, 0.7775], ["N", "2i", 0.3129, 0.9757, 0.933], ["N", "2i", 0.4464, 0.705, 0.9204], ["F", "2i", 0.0843, 0.2019, 0.4105], ["F", "2i", 0.0957, 0.4167, 0.7219], ["F", "2i", 0.2841, 0.3598, 0.5209], ["F", "2i", 0.3115, 0.8837, 0.5034], ["F", "2i", 0.504, 0.8216, 0.3036]], "relaxed_in": "r²SCAN+rVV10", "starting_structure": "a measured one from the Crystallography Open Database"}, "values": {"sites": {"C1": {"Vzz_1e21_V_per_m2": 2.52, "asymmetry": 0.1}, "C2": {"Vzz_1e21_V_per_m2": 3.93, "asymmetry": 0.65}, "C3": {"Vzz_1e21_V_per_m2": 4.06, "asymmetry": 0.53}, "C4": {"Vzz_1e21_V_per_m2": 2.79, "asymmetry": 0.17}, "C5": {"Vzz_1e21_V_per_m2": 2.64, "asymmetry": 0.21}, "C6": {"Vzz_1e21_V_per_m2": 4.26, "asymmetry": 0.39}, "C7": {"Vzz_1e21_V_per_m2": 2.41, "asymmetry": 0.22}, "C8": {"Vzz_1e21_V_per_m2": 1.87, "asymmetry": 0.76}, "C9": {"Vzz_1e21_V_per_m2": -2.46, "asymmetry": 0.73}, "C10": {"Vzz_1e21_V_per_m2": 0.95, "asymmetry": 0.1}, "C11": {"Vzz_1e21_V_per_m2": 4.17, "asymmetry": 0.4}, "C12": {"Vzz_1e21_V_per_m2": 1.46, "asymmetry": 0.77}, "C13": {"Vzz_1e21_V_per_m2": 2.21, "asymmetry": 0.94}, "C14": {"Vzz_1e21_V_per_m2": 3.78, "asymmetry": 0.68}, "C15": {"Vzz_1e21_V_per_m2": -2.13, "asymmetry": 0.04}, "C16": {"Vzz_1e21_V_per_m2": 1.26, "asymmetry": 0.78}, "C17": {"Vzz_1e21_V_per_m2": 1.96, "asymmetry": 0.45}, "C18": {"Vzz_1e21_V_per_m2": -3.21, "asymmetry": 0.16}, "C19": {"Vzz_1e21_V_per_m2": -1.99, "asymmetry": 0.74}, "H1": {"Vzz_1e21_V_per_m2": 2.93, "asymmetry": 0.07, "isotope": "2H", "quadrupole_coupling_size_MHz": 0.203, "highest_NQR_line_MHz": 0.155}, "H2": {"Vzz_1e21_V_per_m2": 2.97, "asymmetry": 0.07, "isotope": "2H", "quadrupole_coupling_size_MHz": 0.205, "highest_NQR_line_MHz": 0.157}, "H3": {"Vzz_1e21_V_per_m2": 2.95, "asymmetry": 0.07, "isotope": "2H", "quadrupole_coupling_size_MHz": 0.204, "highest_NQR_line_MHz": 0.157}, "H4": {"Vzz_1e21_V_per_m2": 2.89, "asymmetry": 0.06, "isotope": "2H", "quadrupole_coupling_size_MHz": 0.2, "highest_NQR_line_MHz": 0.153}, "H5": {"Vzz_1e21_V_per_m2": 3.0, "asymmetry": 0.07, "isotope": "2H", "quadrupole_coupling_size_MHz": 0.208, "highest_NQR_line_MHz": 0.159}, "H6": {"Vzz_1e21_V_per_m2": 2.93, "asymmetry": 0.07, "isotope": "2H", "quadrupole_coupling_size_MHz": 0.202, "highest_NQR_line_MHz": 0.155}, "N1": {"Vzz_1e21_V_per_m2": -7.88, "asymmetry": 0.11, "Vzz_axis": "at 51° to its shortest bond (to C)", "isotope": "14N", "quadrupole_coupling_size_MHz": 3.89, "highest_NQR_line_MHz": 3.03}, "N2": {"Vzz_1e21_V_per_m2": -5.26, "asymmetry": 0.31, "Vzz_axis": "at 89° to its shortest bond (to C)", "isotope": "14N", "quadrupole_coupling_size_MHz": 2.6, "highest_NQR_line_MHz": 2.15}, "F1": {"Vzz_1e21_V_per_m2": 28.9, "asymmetry": 0.15}, "F2": {"Vzz_1e21_V_per_m2": 28.7, "asymmetry": 0.15}, "F3": {"Vzz_1e21_V_per_m2": 29.2, "asymmetry": 0.12}, "F4": {"Vzz_1e21_V_per_m2": 29.2, "asymmetry": 0.13}, "F5": {"Vzz_1e21_V_per_m2": 28.8, "asymmetry": 0.16}}}, "ground_state": {"method": "r²SCAN+rVV10", "program": "dft", "energy_above_hull_meV_per_atom": 354, "magnetic_order": "none"}, "notes_on_the_results": {"notes": ["By Löwdin's projections, N1's p orbital along the axis of Vzz holds 1.58 electrons, and the two across it 1.17 each on average; N2's p orbital along the axis of Vzz holds 1.46 electrons, and the two across it 1.19 each on average. These counts move charge from anions to cations, so they compare only between sites with like neighbours, and to about 0.03 electron. In our tests such counts followed large changes of a gradient, but not always those of about 10%.", "Where the asymmetry is near 1, Vzz's sign and axis say little.", "The remaining notes are on the crystal's structure and ground state.", "Its volume ends 5% smaller than in the measured structure from which it began. The calculation leaves out thermal and zero-point expansion.", "In our tests on crystals of molecules, so narrow a gap in r²SCAN+rVV10 was typically 25 to 40% narrower than HSE06's, which may itself be too narrow."]}, "run_times": {"this_property": ["r²SCAN+rVV10 single point with electric field gradients (64 atoms, 72 k-points): 52 s on 16 vCPUs (Intel Xeon).", "r²SCAN+rVV10 single point (64 atoms, 72 k-points): 48 s on 16 vCPUs (AMD EPYC).", "Together these used 27 vCPU-minutes."]}}